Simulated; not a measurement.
{"material": "amorphous Sr₀.₈In₀.₂O₀.₆₇N₀.₂₉ on 4H-SiC", "family": "amorphous insulators on GaN and silicon carbide", "design": {"channel": "4H-SiC", "host": "Sr", "guest": "In", "share": 0.2, "nitrogen": 0.3}, "what": "band alignment of amorphous Sr₀.₈In₀.₂O₀.₆₇N₀.₂₉ on 4H-SiC(0001)", "method": "The line-up is the mean of 10 stacks in r²SCAN, and the insulator's edges are the median of 4 vibrating cells in dielectric-dependent PBE0. All were quenched with the learned potential PET-MAD. The channel's edges are HSE06's, with spin–orbit coupling. The code is our DFT code, but for the channel's lattice and spin–orbit shift and the permittivity, which are VASP's. The interfaces are abrupt, with no interlayer. A stack has a gap if r²SCAN gives it over 0.3 eV at its one k-point. The others are averaged in, and the barriers are unsound if they are the majority. The optical permittivity is from r²SCAN in VASP.", "check_against_measurements": {"summary": "Barriers for holes were compared with 18 photoemission values from three groups, mostly of simple oxides on GaN. A change of insulator within one group's values was 0.63 eV off, against 1.03 eV for predicting no change, but among the metal oxides alone it was hardly better than predicting no change. Barriers for electrons failed the same check (1.6 eV off, no better than no change), and oxynitrides, the interface's own dipole and the other properties are unchecked.", "properties": {"barrier for holes": {"bar": "missed, with an error in a change of 0.63 eV, where 0.5 was allowed and predicting no change gives 1.03", "least_change_taken_as_resolved": "0.65 eV"}}, "failed": {"barrier for electrons": "an error in a change of 1.63 eV, against a bar of 0.50 and 1.60 for predicting no change"}}, "known_limit": "Against 12 measured cases on GaN and SiC, ten of this method's conduction edges were within about 0.8 eV, as often high as low. MgO's was about 3 eV too low, and that of an oxide of Al and Ti 1.5 eV too high. So a change in the barrier for electrons between insulators was no better than predicting none.", "caveats": ["By our own rule, a cell is partly crystallised if its cations' strongest Bragg peak is over half a perfect crystal's. Glassy ones have 0.15 to 0.4 of it, and some lie between.", "The hybrid's gaps of these glasses can miss those of real films by about 2 eV either way. Silica's is 9.9 eV against a measured 8.9 (Afanas'ev and Stesmans, 2000), and MgO's barriers on GaN are 2.3 eV for holes and 0.1 for electrons, against a measured 1.2 and 2.8 (Supardan and colleagues, 2019)."], "percent_of_stacks_with_a_gap": 0.0, "channel_gap_ev": 3.137, "values": {"electron_barrier_ev": null, "hole_barrier_ev": null, "insulator_gap_ev": 2.273}, "standard_errors_of_sampling": {"electron_barrier_ev": 0.214, "hole_barrier_ev": 0.207, "insulator_gap_ev": 0.027}, "partly_crystallised_but_counted_with_the_rest": {"stacks": "0 of 10", "cells_of_the_glass": "0 of 4"}, "definitions": "The barrier for holes is the channel's valence edge less the insulator's, and that for electrons is the insulator's conduction edge less the channel's. By our own rule, the glass's valence edge passes over one filled level for every 20 anions, which in oxides usually puts it 0.2 to 0.7 eV under the highest, and with nitrogen can put it further. Its conduction edge passes over up to as many empty levels that are spread over fewer than ten atoms.", "notes_on_the_results": {"why_null": "Most of this design's stacks have no gap, so charge can cross their interfaces and pin the line-up. The mean barriers are left null, as are those of each stack with no gap."}, "run_times": ["r²SCAN and HSE06 on the channel's crystal in our DFT code (8 atoms): 8 s on 16 vCPUs (Intel Xeon).", "melt, quench and vibrations of the glass with PET-MAD, 6 runs (106 atoms): 1,932 to 2,002 s each on 4 vCPUs (AMD EPYC).", "r²SCAN relaxation of the glass in our DFT code, 4 runs (106 atoms): 454 to 1,324 s each on 16 vCPUs (Intel Xeon).", "levels of the glass in our DFT code, once with HSE06 and twice with dielectric-dependent PBE0, 4 runs (106 atoms): 477 to 804 s each on 16 vCPUs (Intel Xeon).", "r²SCAN relaxation of the glass in our DFT code, with no result, 2 runs: 532 to 666 s each on 16 vCPUs (Intel Xeon).", "melt and quench of the insulator on the channel with PET-MAD, 10 runs (278 atoms): 475 to 4,343 s each on 16 vCPUs (AMD EPYC, Intel Xeon).", "r²SCAN relaxation of the stack in our DFT code, 10 runs (374 atoms): 410 to 1,245 s each on 16 vCPUs (Intel Xeon)."]}